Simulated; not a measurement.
{"formula": "Co3InSnS2", "space_group": "R-3m", "property": "spin–orbit splittings at the band edges", "method": {"name": "r²SCAN with spin–orbit coupling", "program": "dft", "known_error": "In our tests on 11 semiconductors with no atom heavier than tellurium, r²SCAN's split-off energies were typically 5% under the measured ones (in Carrier and Wei, arXiv:cond-mat/0403409), while its gaps are usually too narrow, and its spin splittings have had only one test against measurement (Sakano et al., arXiv:1205.3005)."}, "notes": ["The bands, and so the gap, were made self-consistent with spin–orbit coupling, with no atom moved.", "The crystal has an inversion, which with time reversal keeps every level twofold, so no band's spins are split.", "Coordinates of k are in the reciprocal axes of the conventional cell.", "The remaining notes are on the crystal's structure and ground state.", "r²SCAN puts the magnetic metals Cr, Fe and Co too low in energy beside many of their compounds, so this crystal's energy above the hull may be too high."], "caution": "The crystal's structure or ground state is in some doubt; see the notes after the results.", "values": {"r²SCAN_gap_without_the_coupling_eV": 0.25, "r²SCAN_gap_with_the_coupling_eV": 0.25, "valence_top_at": "zone-boundary point k = (0.5, 0, 0.5)", "conduction_bottom_at": "zone-boundary point k = (0, 0.5, 1)", "valence_spin_splitting_meV": 0, "valence_spin_splitting_coefficient_α_eV_Å": 0, "conduction_spin_splitting_meV": 0, "conduction_spin_splitting_coefficient_α_eV_Å": 0}, "structure": {"cell": {"a": 5.252, "c": 13.527}, "sites": [["Co", "9d", 0.5, 0, 0.5], ["In", "3a", 0, 0, 0], ["Sn", "3b", 0, 0, 0.5], ["S", "6c", 0, 0, 0.279]], "relaxed_in": "r²SCAN", "starting_structure": "a calculated one from the Materials Project"}, "ground_state": {"method": "r²SCAN", "program": "dft", "energy_above_hull_meV_per_atom": 34, "magnetic_order": "none"}, "notes_on_the_results": {"notes": ["Without the coupling, neither edge is a threefold level that lies clear of the other bands, so no split-off energy is given.", "The remaining notes are on the crystal's structure and ground state.", "In r²SCAN, a gap as narrow as this crystal's is often half the real one, or less."]}, "run_times": {"this_property": ["r²SCAN+SOC single point with band energies (7 atoms, 5×5×5 k-mesh, with a search for the band edges): 58 s on 16 vCPUs (AMD EPYC)."]}}